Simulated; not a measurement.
{"step": "Si• + H₂ → Si–H + H", "site": "a dangling bond on Si, backed by two Si and one Ge", "place": "0.9 Å into the Si₀.₇₅Ge₀.₂₅ from interface 2, strained Si₀.₇₅Ge₀.₂₅(110) under nitrided SiO₂", "stack": "nitrided SiO₂ on strained Si₀.₇₅Ge₀.₂₅(110)", "series": ["the step X• + H₂ → X–H + H (X is the site's own atom), at the dangling bonds in a stack of nitrided SiO₂ on strained Si₀.₇₅Ge₀.₂₅(110)"], "model": "The clean cell has 235 atoms and is 10.9 × 11.5 Å in the plane. It repeats 19 Å of Si₀.₇₅Ge₀.₂₅ and 13 Å of amorphous SiO₂, with no vacuum. In the plane the Si₀.₇₅Ge₀.₂₅ has r²SCAN's lattice constant of Si (a = 5.444 Å). The alloy has its share of Ge in each plane, at random, but its atoms that bond to the film's anions are all Si, and so are those that bear H. Its band edges are those of a 16-atom cell, which in r²SCAN lay within 0.06 eV (about 10% of the gap) of the mean of six random 64-atom ones. The film is one small, fully bonded network of about 2.3 g/cm³, which stands in for the glass. It has five N atoms near interface 1 and three near interface 2, but its band edges and permittivity are taken as the pure oxide's. The channel's atoms with one, two and three bonds to O or N number 11, 0 and 0 at interface 1, and 10, 0 and 1 at interface 2. The cell has the bonds of a model of nitrided SiO₂ on Si(110). That is one of 48 networks that were annealed by switching bonds under a model of springs, with four H atoms on chosen sorts of site. The learned potential PET-MAD relaxed the lowest, and r²SCAN chose among eight for a low energy, a clean gap, a small field in the channel and a usual density. The cell was aged until 47 anneals and pushes with PET-MAD proposed nothing that r²SCAN put 0.01 eV lower. r²SCAN then relaxed its atoms and its period. A real interface has many local structures, and this is only one.", "method": "Plane-wave PAW DFT in our DFT code, with waves that fade out about a cutoff of 510 eV and end at 561, the one k-point (¼, ¼, ¼) and 0.01 eV of Gaussian smearing. A model of springs sketched routes for this step, with its possible partners and the sides from which they meet. A learned potential followed those, and proposed 2 routes. The meta-GGA r²SCAN took a single point at each one's top, and relaxed the ends of each, with all atoms free in a fixed lattice. It ran a climbing-image nudged elastic band of five inner images on 1 of them. The screened hybrid HSE06 then relaxed that route's ends and band again. The values in the double range-separated hybrid HISS and the long-range corrected hybrid LC-ωPBE are single points on HSE06's structures. The values in r²SCAN+rVV10 and the GGA RPBE are single points on r²SCAN's structures. The periodic images of each stage's fitted dipole are removed by this study's own model of layered dielectrics. Every functional's start, top and end were solved with a search for lower electronic states. This is one step at one site of one model, and another mechanism can be lower. The energies have no vibrations, tunnelling or temperature.", "known_errors": "Against 10 measured activation energies of H₂'s reaction with dangling bonds and of the H's loss, with zero-point terms, HSE06 was 0.35 eV off on average (16% of their size). That missed our marks, but beat predicting no change between like cases. The others' mean misses were: HISS 0.36 eV (17%), r²SCAN 0.39 eV (18%). At the Si and Ge of a channel, its barriers counted from H₂ in the gas were on average 0.33 eV too low (21%), and its energies to free an H atom 0.48 eV too high (18%). Some of the measured barriers count from H₂ dissolved in the oxide, which could move that first error by 0.1 eV (6%) either way. Those are all in Si, SiGe, SiC or SiO₂, and no other material's, passivant's or step's energy was checked. In 162 cases drawn at random, a wider search from another seed found a top over 0.1 eV lower in r²SCAN for 11, by up to 1.05 eV (65% of its barrier). In 124 cases, VASP's r²SCAN barrier on the same structures differed by 0.01 eV on average (0.9%). A site alone was relaxed once from the clean stack's structure, with no search for lower forms. ", "notes": ["In HSE06 and r²SCAN the H that is given off ends bonded to Si7, and not as a free atom."], "conventions": "The reaction energy is the end's less the start's. Each is this route's own local minimum, with the reactants or the products side by side, and their lowest form can lie well under it. Atoms keep their numbers in the clean stack, but for added ones and the site's own H, which follow those, and z runs across the layers. Each near atom is given in one periodic image, so a bond may cross the cell's edge. An IAO charge is an atom's charge in our DFT code's intrinsic atomic orbitals.", "bonds_in_HSE06": {"broken": ["Si1–Si7", "H236–H237"], "formed": ["Si7–H237", "Si12–H236"]}, "barrier_eV": {"HSE06": 0.99, "HISS": 1.17, "LC-ωPBE": 1.3, "r²SCAN": 0.91, "r²SCAN+rVV10": 0.91, "RPBE": 0.92}, "reverse_barrier_eV": {"HSE06": 0.69, "HISS": 0.89, "LC-ωPBE": 1.1, "r²SCAN": 0.59, "r²SCAN+rVV10": 0.57, "RPBE": 0.48}, "reaction_energy_eV": {"HSE06": 0.3, "HISS": 0.27, "LC-ωPBE": 0.2, "r²SCAN": 0.33, "r²SCAN+rVV10": 0.34, "RPBE": 0.44}, "eV over the neutral dangling bond alone and H₂ in the gas": {"start": {"HSE06": 0.01, "HISS": 0.0, "LC-ωPBE": 0.02, "r²SCAN": -0.04, "r²SCAN+rVV10": -0.13, "RPBE": 0.12}, "top": {"HSE06": 1.0, "HISS": 1.17, "LC-ωPBE": 1.32, "r²SCAN": 0.88, "r²SCAN+rVV10": 0.78, "RPBE": 1.04}, "end": {"HSE06": 0.31, "HISS": 0.27, "LC-ωPBE": 0.22, "r²SCAN": 0.29, "r²SCAN+rVV10": 0.21, "RPBE": 0.56}}, "eV over the neutral passivated site alone and a free H atom": {"start": {"HSE06": -1.09, "HISS": -1.04, "LC-ωPBE": -0.94, "r²SCAN": -1.27, "r²SCAN+rVV10": -1.34, "RPBE": -1.21}, "top": {"HSE06": -0.1, "HISS": 0.13, "LC-ωPBE": 0.36, "r²SCAN": -0.36, "r²SCAN+rVV10": -0.43, "RPBE": -0.29}, "end": {"HSE06": -0.79, "HISS": -0.76, "LC-ωPBE": -0.74, "r²SCAN": -0.95, "r²SCAN+rVV10": -1.0, "RPBE": -0.77}}, "reaction_energy_between_the_separated_parts_eV": {"HSE06": 1.1, "HISS": 1.03, "LC-ωPBE": 0.96, "r²SCAN": 1.24, "r²SCAN+rVV10": 1.21, "RPBE": 1.32}, "agreement_of_the_functionals": {"spread_of_the_barrier": "0.39 eV, or 39% of HSE06's barrier", "all_give_the_reaction_energy_one_sign": true}, "paths": {"HSE06": {"distance_along_it_angstrom": [0.0, 1.54, 2.98, 4.43, 5.97, 7.39, 8.64], "uncorrected_energy_eV": [0.0, 0.01, 0.09, 0.2, 0.41, 0.99, 0.3], "lengths_angstrom": {"Si1–Si7": [2.34, 2.34, 2.34, 2.34, 2.33, 2.44, 3.01], "Si7–H237": [6.11, 5.17, 4.71, 3.93, 2.79, 1.81, 1.49], "Si12–H236": [3.93, 3.37, 2.63, 2.53, 2.29, 1.66, 1.49], "H236–H237": [0.74, 0.74, 0.75, 0.74, 0.75, 1.1, 2.04]}}, "r²SCAN": {"distance_along_it_angstrom": [0.0, 1.46, 3.23, 5.04, 6.41, 7.9, 9.13], "uncorrected_energy_eV": [0.0, 0.01, 0.11, 0.24, 0.4, 0.91, 0.33], "lengths_angstrom": {"Si1–Si7": [2.34, 2.34, 2.34, 2.34, 2.33, 2.45, 2.95], "Si7–H237": [6.47, 5.58, 4.63, 3.59, 2.85, 1.78, 1.49], "Si12–H236": [4.2, 3.66, 3.12, 2.88, 2.27, 1.68, 1.49], "H236–H237": [0.74, 0.74, 0.74, 0.74, 0.75, 1.07, 2.07]}}}, "hydrogen's_vibrations_in_r²SCAN": {"moving_atoms_with_all_others_held": ["H236", "H237"], "harmonic_modes_per_cm": {"start": [77, 121, 174, 195, 254, 4399], "top": ["1123i", 592, 650, 855, 1020, 1335], "end": [591, 620, 713, 857, 2122, 2149], "H₂ in the gas": [4437]}, "zero_point_energy_to_add_eV": {"barrier": {"H": -0.048, "D": -0.034}, "top_over_H₂_in_the_gas": {"H": 0.0, "D": 0.0}, "reverse_barrier": {"H": -0.161, "D": -0.114}, "reaction_energy": {"H": 0.114, "D": 0.08}}}, "rates": {"about": "Estimates as (kT/h) exp(−barrier/kT), with any zero-point term above, and with no entropy or tunnelling. They are for atoms that already lie as at that end, so the supply of a reactant isn't in them. A barrier under 0.15 eV has none, nor has a path with no top between its ends, or an end that is held or that lies over a dip. The isotope ratio is from the harmonic partition functions of the modes above. An error of 0.1 eV is a factor of 18 at 125 °C, and of 6 at 400 °C.", "forward at 125 °C": {"log10_per_second": {"HSE06": 1.0, "HISS": -1.3, "LC-ωPBE": -2.9, "r²SCAN": 2.0, "r²SCAN+rVV10": 2.0, "RPBE": 1.9}, "spread_in_decades": 4.9, "rate_over_that_with_D_for_every_moving_H": 3.9}, "forward at 400 °C": {"log10_per_second": {"HSE06": 6.1, "HISS": 4.7, "LC-ωPBE": 3.8, "r²SCAN": 6.7, "r²SCAN+rVV10": 6.7, "RPBE": 6.6}, "spread_in_decades": 2.9, "rate_over_that_with_D_for_every_moving_H": 2.7}, "reverse at 125 °C": {"log10_per_second": {"HSE06": 6.2, "HISS": 3.7, "LC-ωPBE": 1.0, "r²SCAN": 7.5, "r²SCAN+rVV10": 7.7, "RPBE": 8.9}, "spread_in_decades": 7.9, "rate_over_that_with_D_for_every_moving_H": 4.1}, "reverse at 400 °C": {"log10_per_second": {"HSE06": 9.2, "HISS": 7.7, "LC-ωPBE": 6.1, "r²SCAN": 9.9, "r²SCAN+rVV10": 10.1, "RPBE": 10.8}, "spread_in_decades": 4.7, "rate_over_that_with_D_for_every_moving_H": 2.3}}, "electrons_in_HSE06": {"gap of Si₀.₇₅Ge₀.₂₅, eV": 0.9, "start": {"iao_charges": {"H236": 0.01, "H237": -0.01, "Si12": -0.06}, "hirshfeld_spins": {"Si12": 0.56}, "localised orbitals over the valence edge of Si₀.₇₅Ge₀.₂₅": [{"eV": 1.02, "spin": "down", "filling": 0.0, "largest_shares": {"Si12": 0.4}}]}, "top": {"iao_charges": {"H236": -0.01, "H237": -0.04, "Si12": 0.02}, "hirshfeld_spins": {"Si12": 0.18, "H237": 0.14, "Si1": 0.08, "Si18": 0.08}, "localised orbitals over the valence edge of Si₀.₇₅Ge₀.₂₅": [{"eV": 0.57, "spin": "down", "filling": 0.0, "largest_shares": {"H237": 0.15, "Si12": 0.12, "Si18": 0.08, "Si1": 0.07}}]}, "end": {"iao_charges": {"H236": -0.06, "H237": -0.13, "Si12": 0.06}, "hirshfeld_spins": {"Si1": 0.4, "Si7": 0.08, "Si3": 0.06}}}, "ends_in_HSE06": {"start": [{"atom": "H236", "bonds_angstrom": {"H237": 0.745}}, {"atom": "H237", "bonds_angstrom": {"H236": 0.745}}, {"atom": "Si12", "bonds_angstrom": {"Si11": 2.322, "Si10": 2.345, "Ge20": 2.38}, "bond_angles_degrees": [105.9, 109.6, 115.8]}], "end": [{"atom": "H236", "bonds_angstrom": {"Si12": 1.487}}, {"atom": "H237", "bonds_angstrom": {"Si7": 1.49}}, {"atom": "Si12", "bonds_angstrom": {"H236": 1.487, "Si11": 2.33, "Si10": 2.344, "Ge20": 2.408}, "bond_angles_degrees": [105.8, 106.1, 108.0, 109.7, 111.9, 115.4]}]}, "near_atoms_in_HSE06_angstrom": {"start": {"H237": [3.38, 0.05, -2.99], "H236": [4.11, 0.17, -3.07], "Si7": [-1.63, -1.28, 0.26], "N129": [-0.78, -1.85, -1.19], "Si12": [2.58, 0.57, 0.52], "Si18": [-0.37, -1.2, 2.31], "O187": [-0.28, 2.55, -0.86], "Ge20": [1.17, 0.61, 2.44], "Si9": [-2.79, 0.85, 0.09], "Si8": [-1.32, 2.61, 0.46], "O223": [-1.69, 0.2, -2.65], "Si136": [-1.11, -1.29, -2.78], "O224": [1.44, -3.17, -0.61], "Si19": [-0.18, 2.57, 2.47], "Si146": [0.59, 3.49, -1.86], "O202": [0.13, -1.15, -3.82], "Si10": [3.81, -1.42, 0.5], "Si1": [-3.07, -3.07, 0.68], "O173": [1.39, 2.72, -3.05], "Si11": [3.83, 2.53, 0.61], "O194": [1.56, 4.37, -0.92], "O233": [4.67, -1.71, -0.89], "O208": [4.88, 2.44, -0.64], "Si134": [2.21, 2.69, -4.48], "O210": [-3.7, 0.96, -4.17], "O234": [2.1, 1.26, -5.22], "Si21": [5.17, -1.22, 2.4], "O184": [-4.7, -1.98, -3.04], "Si158": [-5.17, -2.68, -1.66], "O219": [3.73, 3.16, -4.25], "O178": [-4.97, 3.23, -2.87], "H133": [4.44, -1.49, -6.08], "O198": [-5.28, 0.78, -6.23]}, "top, those over 0.1 Å from the start": {"H237": [0.0, 0.0, 0.0], "H236": [1.02, 0.34, -0.22], "Si7": [-1.4, -1.13, 0.2], "N129": [-0.79, -1.91, -1.27], "Si12": [2.48, 0.55, 0.55], "Ge20": [1.2, 0.62, 2.56], "Si1": [-2.99, -2.93, 0.66]}, "end, those over 0.1 Å from the start": {"H237": [-0.07, 0.21, -0.15], "H236": [1.82, 0.71, -0.75], "Si7": [-1.13, -0.81, 0.08], "N129": [-0.85, -1.92, -1.26], "Si158": [-5.11, -2.59, -1.62]}}, "run_times": ["r²SCAN relaxation in our DFT code (235 atoms): 61 s on 16 vCPUs (AMD EPYC).", "r²SCAN single point with a search for lower states in our DFT code, 5 runs (234 to 236 atoms): 123 to 513 s each on 16 vCPUs (AMD EPYC, Intel Xeon 6975P-C).", "sketches of the reaction's routes from a model of springs: 6 s on 2 vCPUs (Intel Xeon).", "searches for saddles and their ends with a learned potential, and not DFT (236 atoms): 41 s on one shared H100.", "r²SCAN single point in our DFT code, 2 runs (236 atoms): 96 to 109 s each on 16 vCPUs (Intel Xeon).", "r²SCAN relaxation of a reaction's end in our DFT code, 5 runs (234 to 236 atoms): 275 to 433 s each on 16 vCPUs (AMD EPYC, Intel Xeon).", "r²SCAN elastic band in our DFT code (236 atoms): 1,077 s on 32 vCPUs (AMD EPYC).", "HSE06 relaxation in our DFT code (235 atoms): 268 s on 16 vCPUs (AMD EPYC).", "HSE06 single point with a search for lower states in our DFT code (235 atoms): 37 s on one H200.", "HSE06 relaxation of a reaction's end in our DFT code, 2 runs (236 atoms): 1,008 to 1,061 s each on 16 vCPUs (AMD EPYC, Intel Xeon 6975P-C).", "HSE06 elastic band in our DFT code (236 atoms): 5,790 s on 32 vCPUs (AMD EPYC).", "HSE06 single point with a search for lower states in our DFT code, 3 runs (236 atoms): 38 to 58 s each on one H100.", "HSE06 relaxation of a reaction's end in our DFT code (234 atoms): 19 s on one H100.", "HSE06 single point with a search for lower states in our DFT code (234 atoms): 583 s on 32 vCPUs (AMD EPYC).", "HISS single point with a search for lower states in our DFT code, 3 runs (234 to 236 atoms): 623 to 1,070 s each on 32 vCPUs (AMD EPYC, Intel Xeon).", "HISS single point with a search for lower states in our DFT code (235 atoms): 57 s on one H200.", "HISS single point with a search for lower states in our DFT code (236 atoms): 73 s on one H100.", "RPBE single point with a search for lower states in our DFT code, 5 runs (234 to 236 atoms): 95 to 308 s each on 16 vCPUs (AMD EPYC, Intel Xeon, Intel Xeon 6975P-C).", "r²SCAN+rVV10 single point with a search for lower states in our DFT code, 5 runs (234 to 236 atoms): 108 to 466 s each on 16 vCPUs (AMD EPYC).", "LC-ωPBE single point with a search for lower states in our DFT code, 3 runs (234 to 236 atoms): 2,345 to 5,206 s each on 32 vCPUs (AMD EPYC 9755, Intel Xeon).", "LC-ωPBE single point with a search for lower states in our DFT code (235 atoms): 68 s on one H200.", "LC-ωPBE single point with a search for lower states in our DFT code (236 atoms): 74 s on one H100.", "r²SCAN displacements of hydrogen in our DFT code, 3 runs (236 atoms): 565 to 830 s each on 16 vCPUs (AMD EPYC, Intel Xeon)."]}